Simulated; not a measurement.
{"formula": "ScZnGaSn", "space_group": "Pmmm", "property": "plasma frequency and Fermi velocity", "method": {"name": "r²SCAN", "program": "The DFT code and BoltzTraP2 26.3.1", "known_error": "In our tests on 28 metals, its plasma frequencies missed the measured ones by 13% in the median and were mostly too high, most of all in the magnets Fe and FeSn, at 1.7 and 2.6 times the measured."}, "notes": ["BoltzTraP2 interpolated the bands from 1088 irreducible k-points. The sums over the Fermi surface are at 300 K, without spin–orbit coupling. The plasma frequency is Drude's, unscreened. All electrons are taken to have one mean free path λ, which isn't calculated. Correlations that make electrons heavier are left out.", "The remaining notes are on the crystal's structure and ground state.", "r²SCAN puts grey tin, the reference for Sn, about 0.1 eV per atom too far below white tin, the metal (against the real difference in Mehl et al., arXiv:2010.07168). So a metal's formation energy can be about 0.1 eV too high for each Sn atom, as our fit to measured intermetallics also finds, with a wide scatter. That changes its energy above the hull only where elemental Sn is a competing phase."], "structure": {"cell": {"a": 4.138, "b": 4.179, "c": 4.331}, "sites": [["Sc", "1a", 0, 0, 0], ["Zn", "1g", 0, 0.5, 0.5], ["Ga", "1f", 0.5, 0.5, 0], ["Sn", "1d", 0.5, 0, 0.5]], "relaxed_in": "r²SCAN", "starting_structure": "a calculated one from the Alexandria database"}, "values": {"plasma_frequency_eV": 6.44, "rms_fermi_velocity_1e5_m_per_s": 8.52, "resistivity_times_mean_free_path_1e-16_ohm_m2": 10.9, "lowest_plasma_frequency_eV": 6.06, "highest_plasma_frequency_eV": 6.73, "resistivity_times_mean_free_path_along_best_axis_1e-16_ohm_m2": 9.97, "resistivity_times_mean_free_path_along_worst_axis_1e-16_ohm_m2": 12.1}, "ground_state": {"method": "r²SCAN", "program": "dft", "energy_above_hull_meV_per_atom": 76, "magnetic_order": "none"}, "notes_on_the_results": {"notes": ["The plasma frequency is 6.73 eV along b, 6.52 along a and 6.06 along c, with a root mean square of 6.44. On their own k-mesh, these sums have 0.41 states per eV and atom at the Fermi level.", "The resistivity times λ is 9.97 × 10⁻¹⁶ Ω m² along b, 10.9 along a and 12.1 along c, with a harmonic mean of 10.9."]}, "run_times": {"this_property": ["r²SCAN single point with band energies, 4 runs (4 atoms, 588 k-points): from 9 s (bands at 175 k-points) to 18 s (bands at 320 k-points) on 4 vCPUs, summing to 56 s.", "r²SCAN single point with band energies (4 atoms, 588 k-points, bands at 1,088 k-points): 7 s on 16 vCPUs (AMD EPYC).", "BoltzTraP2, band interpolation and Boltzmann transport, 3 runs (4 atoms): from 7 s (2 bands, 175 irreducible k-points) to 17 s (4 bands, 1,088 irreducible k-points) on 4 vCPUs (AMD EPYC), summing to 36 s.", "Together these used 8.0 vCPU-minutes."]}}